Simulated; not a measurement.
{"formula": "Na2NiSe2", "space_group": "Cmc2_1", "property": "effective masses", "method": {"name": "r²SCAN without spin–orbit coupling or phonons, as the bare bands' conductivity masses, averaged over each edge's carriers at 300 K", "program": "The DFT code and BoltzTraP2 26.3.1", "known_error": "We have no test on the edges of a gap that may lie between d levels, whose masses depend strongly on the functional."}, "notes": ["A carrier's mass is the harmonic mean over directions.", "The distance to the next band is the least at one k-point, among the states within 0.1 eV of the edge.", "Coordinates of k are in the reciprocal axes of the conventional cell."], "caution": "Some of these results are doubtful; see the notes after them.", "structure": {"cell": {"a": 3.518, "b": 10.75, "c": 11.211}, "sites": [["Na", "4a", 0, 0.0661, 0], ["Na", "4a", 0, 0.3246, 0.2161], ["Ni", "4a", 0, 0.3672, 0.8747], ["Se", "4a", 0, 0.0499, 0.2613], ["Se", "4a", 0, 0.2151, 0.4887]], "relaxed_in": "r²SCAN", "starting_structure": "a calculated one, made by putting other elements into a structure from the Materials Project or the Crystallography Open Database and relaxing it with the learned potential PET-OMat"}, "values": {"electron_mass_mₑ": 0.75, "electron_masses_by_direction_mₑ": {"along a": 0.32, "along c": 1.6, "along b": 5.9}, "electron_density_of_states_mass_mₑ": 2.8, "effective_density_of_conduction_states_at_300_K_per_cm3": 1.2e+20, "conduction_bottom_at": "near k = (0.25, 0.25, 0)", "distance_to_the_next_conduction_band_eV": 0.14, "hole_mass_mₑ": 2.5, "hole_masses_by_direction_mₑ": {"along a": 2.1, "along c": 2.5, "along b": 3.4}, "hole_density_of_states_mass_mₑ": 2.9, "effective_density_of_valence_states_at_300_K_per_cm3": 1.3e+20, "valence_top_at": "zone-boundary point k = (0, 1, 0)", "distance_to_the_next_valence_band_eV": 0.01}, "ground_state": {"method": "r²SCAN", "program": "dft", "energy_above_hull_meV_per_atom": 19, "magnetic_order": "none"}, "notes_on_the_results": {"notes": ["The gap of these bands, 0.70 eV, is well under HSE06's with spin–orbit coupling, 1.92, but HSE06 can overstate the gaps of such compounds, so either may be the nearer.", "The remaining notes are on the crystal's structure and ground state.", "At its size, the gap in r²SCAN is typically 20 to 40% too narrow, by our tests, and can be under half the real one."]}, "run_times": {"this_property": ["r²SCAN single point with band energies, 2 runs (10 atoms, 96 k-points): 16 s (bands at 1 k-point) and 52 s (bands at 66 k-points) on 4 vCPUs (Intel Xeon).", "r²SCAN single point with band energies, 5 runs (10 atoms, 96 k-points): from 24 s (bands at 259 k-points) to 61 s (bands at 320 k-points) on 16 vCPUs, summing to 3.1 min.", "BoltzTraP2, band interpolation and Boltzmann transport (10 atoms, 4 bands, 834 irreducible k-points): 27 s on 4 vCPUs (Intel Xeon).", "Together these used 56 vCPU-minutes."]}}